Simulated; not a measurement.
{"formula": "YbPd3", "space_group": "Pm-3m", "property": "electric field gradients and quadrupole couplings", "method": {"name": "r²SCAN", "program": "our DFT code", "known_error": "In our tests on 74 crystals, none a known magnet or with a U, 83 quadrupole couplings lay typically 10% from the measured ones, but small ones can be far off, and in four salts with nearly degenerate d orbitals Fe's Mössbauer splittings were mostly 1.6 to 3 times too large."}, "notes": ["The gradients are for atoms at rest. Vzz is the tensor's principal value of largest size. A coupling is the size of eQVzz/h, for the isotope's tabulated quadrupole moment Q (Stone, IAEA, INDC(NDS)-0833, 2021).", "Spin–orbit coupling is left out, which can move the gradients at and beside Yb. In our tests it moved some heavy elements' by next to nothing, and Bi's in Bi₂Se₃ by over half.", "The gradient at Pd is what is left of large parts that cancel. In our repeats of gradients over 0.3 × 10²¹ V/m² that passed our other checks, our DFT code's and VASP's sizes differed by over a quarter at 3 of 36 sites of Pd and 12 of 55 of Pt.", "The gradients are those of the magnetic state, whose order, uneven filling of the orbitals or slight distortion can give a site a gradient or an asymmetry that the structure's symmetry forbids. Where it makes a site's atoms differ, the largest is given. An NQR line leaves out the hyperfine field of that order, which would split it.", "The remaining notes are on the crystal's structure and ground state.", "r²SCAN binds trivalent Yb too weakly, by about 0.6 eV for each Yb atom beyond its usual error, and divalent YbCl₂ by 0.4, in our tests against measurement. It also puts Yb's filled 4f levels too high, which narrows the gap of a compound of divalent Yb or closes it.", "r²SCAN can give a metal moments that are too large, or that the real one lacks, and can choose the wrong order."], "caution": "The crystal's structure or ground state is in some doubt; see the notes after the results.", "values": {"sites": {"Yb": {"Vzz_1e21_V_per_m2": 0.0}, "Pd": {"Vzz_1e21_V_per_m2": -8.63, "asymmetry": 0.0, "Vzz_axis": "along ⟨100⟩", "isotope": "105Pd", "quadrupole_coupling_size_MHz": 138, "highest_NQR_line_MHz": 41.3}}}, "structure": {"cell": {"a": 4.076}, "sites": [["Yb", "1a", 0, 0, 0], ["Pd", "3c", 0, 0.5, 0.5]], "relaxed_in": "r²SCAN", "starting_structure": "a measured one from the Crystallography Open Database"}, "ground_state": {"method": "r²SCAN", "program": "our DFT code", "energy_above_hull_meV_per_atom": 0, "magnetic_order": "antiferromagnetic", "kind_of_order_is_decided_in_this_method": false}, "notes_on_the_results": {"notes": ["Among the atoms of Pd, Vzz lies along 3 different directions.", "By Löwdin's projections, Pd's d orbitals hold 9.38 electrons, and dxy + dx²−y² − (dxz + dyz)/2 − dz² is +0.01, with z along the axis of Vzz. These counts move charge from anions to cations, so they compare only between sites with like neighbours, and to about 0.03 electron. A positive imbalance makes Vzz more positive, but uneven p orbitals, which aren't counted, often outweigh it.", "The remaining notes are on the crystal's structure and ground state.", "The magnetic order is undecided, since the lowest states are too close to rank with confidence."]}, "run_times": {"this_property": ["Our DFT code, r²SCAN single point with electric field gradients, 2 runs (8 atoms, spin-polarised): 33 s (11×11×11 k-mesh) and 1.8 min (14×14×14 k-mesh) on 16 vCPUs.", "Our DFT code, r²SCAN single point (8 atoms, 12×12×12 k-mesh, spin-polarised): 69 s on 16 vCPUs (AMD EPYC).", "Together these used 55 vCPU-minutes."]}}